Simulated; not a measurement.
{"formula": "K6V3Cl14", "space_group": "P3", "property": "effective masses", "method": {"name": "r²SCAN+U+rVV10 without spin–orbit coupling or phonons, as the bare bands' conductivity masses, averaged over each edge's carriers at 300 K", "program": "The DFT code and BoltzTraP2 26.3.1"}, "notes": ["A carrier's mass is the harmonic mean over directions.", "The distance to the next band is the least at one k-point, among the states within 0.1 eV of the edge.", "A density-of-states mass is that of one band with both spins which would hold as many carriers.", "The moments are held in their order, which a real crystal may have lost at 300 K. Another order, even of nearly the same energy, can halve or double a heavy mass.", "Values are capped at 50 mₑ. A heavier mass is only rough, and the interpolation's noise can make it far too light.", "These masses can depend strongly on the U, and with the same U two codes differed by a quarter in one of our tests. Real carriers in such a crystal may hop as small polarons, which are left out.", "The remaining notes are on the crystal's structure and ground state.", "In our tests on five chlorides and bromides, the gap in r²SCAN with a U was up to 1.5 eV too narrow.", "r²SCAN+U+rVV10 can choose the wrong magnetic order, or give one to a crystal that really has none."], "caution": "Some of these results are doubtful; see the notes after them.", "values": {"electron_mass_mₑ": 3.2, "electron_masses_by_direction_mₑ": {"in the ab plane": 14, "along c": 1.3}, "electron_density_of_states_mass_mₑ": 2.1, "effective_density_of_conduction_states_at_300_K_per_cm3": 7.4e+19, "conduction_bottom_at": "Γ", "distance_to_the_next_conduction_band_of_its_spin_eV": 0.13, "distance_to_the_conduction_bottom_of_the_other_spin_eV": 0.9, "hole_mass_mₑ": "over 50", "hole_masses_by_direction_mₑ": {"in the ab plane": "over 50", "along c": 18}, "hole_density_of_states_mass_mₑ": 10, "effective_density_of_valence_states_at_300_K_per_cm3": 8.2e+20, "valence_top_at": "L", "distance_to_the_next_valence_band_of_its_spin_eV": 0.0, "distance_to_the_valence_top_of_the_other_spin_eV": 2.03}, "structure": {"cell": {"a": 11.043, "c": 6.01}, "sites": [["K", "3d", 0.0159, 0.4589, 0], ["K", "3d", 0.3172, 0.2107, 0.4621], ["V", "1a", 0, 0, 0.0393], ["V", "1b", "1/3", "2/3", 0.5654], ["V", "1c", "2/3", "1/3", 0.7215], ["Cl", "1a", 0, 0, 0.6676], ["Cl", "1b", "1/3", "2/3", 0.1914], ["Cl", "3d", 0.0814, 0.217, 0.1713], ["Cl", "3d", 0.1991, 0.7512, 0.689], ["Cl", "3d", 0.4419, 0.2532, 0.9464], ["Cl", "3d", 0.5208, 0.1093, 0.4965]], "relaxed_in": "r²SCAN+U+rVV10 (U = 1 eV on V)", "starting_structure": "a calculated one from the Alexandria database"}, "ground_state": {"method": "r²SCAN+U+rVV10", "program": "dft", "energy_above_hull_meV_per_atom": 73, "magnetic_order": "ferromagnetic", "kind_of_order_is_decided_in_this_method": false}, "notes_on_the_results": {"notes": ["Holes, whose edge lies at L: 670 mₑ in the ab plane and 17.7 along c, with a harmonic mean of 50. Their density-of-states mass, that of one band with both spins which would hold as many carriers as all their valleys do, is 10.2 mₑ. At the edge's own wavevector, the next band of its spin lies 0.11 eV lower. Among the states within 0.1 eV of the edge, that vertical distance falls to zero. The other spin's edge lies about 2.03 eV lower.", "The gap of these bands, 0.16 eV, is well under HSE06's, 1.16, but HSE06 can overstate the gaps of such compounds, so either may be the nearer.", "The real crystal may be a metal, without these band edges.", "The remaining notes are on the crystal's structure and ground state.", "The magnetic order is undecided, since the lowest states are too close to rank with confidence."], "on_the_method": {"known_error": "We have no test on magnets or on bands as narrow as its electrons' and holes', whose masses depend strongly on the functional and the U, and whose real carriers often hop as small polarons."}}, "run_times": {"this_property": ["r²SCAN+U+rVV10 single point with band energies, 6 runs (23 atoms, 72 k-points, spin-polarised): from 37 s (bands at 1 k-point) to 7.4 min (bands at 320 k-points) on 16 vCPUs (Intel Xeon), summing to 20 min.", "BoltzTraP2, band interpolation and Boltzmann transport (23 atoms, 9 bands, 176 irreducible k-points): 4 s on 4 vCPUs (Intel Xeon).", "Together these used 5.4 vCPU-hours."]}}